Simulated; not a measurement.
{"formula": "Ba4Ge3S9Cl2", "space_group": "P6_3", "property": "surface energy and band edges", "of": {"face": "(2 0 -2 1)", "terminations": ["half a plane of S, with S at 0.19 Å, S at 0.54 Å, 2 S (out of 3 S) at 0.85 Å and GeCl at 1.12 Å beneath it as cut", "S (out of 3 S), with Ge at 0.21 Å, Cl at 0.43 Å, S at 0.75 Å, half a plane of S at 0.84 Å and S at 1.08 Å beneath it as cut"]}, "method": {"name": "r²SCAN+rVV10 on a slab", "program": "dft"}, "notes": ["The cut isn't flat, but goes round some atoms.", "The cut breaks 8.4 Ba–S (3.17 to 3.54 Å), 2.0 Ba–Cl (2.96 to 3.12 Å) and 1.2 Ge–S (2.16 to 2.27 Å) bonds per nm², besides 0.8 Ba–S (3.91 Å) contacts, for the two new faces together.", "The slab's two sides differ, so its energy and stress are their means, and any pair of numbers is in the order of the terminations.", "The slab is bare and stoichiometric. A learned potential (PET-OMat) chose its cut.", "The remaining notes are on the crystal's structure and ground state.", "The gap in r²SCAN+rVV10 is typically 20 to 30% too narrow, by our tests."], "caution": "Some of these results are doubtful; see the notes after them.", "structure": {"cell": {"a": 9.787, "c": 12.058}, "sites": [["Ba", "2b", "1/3", "2/3", 0], ["Ba", "6c", 0.076, 0.3294, 0.6836], ["Ge", "6c", 0.1154, 0.4459, 0.3524], ["S", "6c", 0.0707, 0.7535, 0.9393], ["S", "6c", 0.0863, 0.4241, 0.1738], ["S", "6c", 0.1147, 0.6635, 0.4164], ["Cl", "2a", 0, 0, 0.2196], ["Cl", "2b", "1/3", "2/3", 0.7411]], "relaxed_in": "r²SCAN+rVV10", "starting_structure": "a measured one from the Crystallography Open Database", "slab": {"atoms": 180, "thickness_A": 20.0, "surface_cell": {"a": 9.79, "b": 26.03, "gamma": 79.2}}}, "values": {"mean_surface_energy_J_per_m2": null, "ionisation_energy_eV": null, "electron_affinity_eV": null}, "ground_state": {"method": "r²SCAN+rVV10", "program": "dft", "energy_above_hull_meV_per_atom": 0, "magnetic_order": "none"}, "notes_on_the_results": {"notes": ["Those differ slightly, which adds to the error of any difference between the runs, and can by itself fail a check.", "As cut, the slab has an electric field inside, from a polar cut or from charge that passes between its sides, and it wasn't relaxed. Another termination of this face needn't have one. Such a field tilts a slab's levels, and makes its energy depend on its thickness. So its figures are unreliable, and none is given as a value."], "on_the_method": {"known_error": "None applies, since it gives no value."}}, "run_times": {"this_property": ["The learned potential PET-OMat, first guess at the structure, which DFT may not use (36 atoms): 10 s on 4 vCPUs (Intel Xeon).", "The learned potential PET-OMat, screening and relaxations of candidate slabs, 6 runs: from 2.0 min (at most 128 atoms, 1 face) to 7.1 min (at most 128 atoms, 9 faces) on 16 vCPUs (AMD EPYC), summing to 23 min.", "r²SCAN+rVV10 relaxation in a fixed cell, 2 runs (4 k-points, cell with vacuum): 69 s (72 atoms, 6 steps) and 98 s (108 atoms, 7 steps) on 16 vCPUs (AMD EPYC).", "r²SCAN+rVV10 single point, 17 runs: from 15 s (36 atoms, 18 k-points) to 7.7 min (108 atoms, 24 k-points, cell with vacuum) on 16 vCPUs (AMD EPYC), summing to 38 min.", "r²SCAN+rVV10 single point (36 atoms, 15 k-points): 37 s on 4 vCPUs (AMD EPYC).", "r²SCAN+rVV10 single point, 3 runs (180 atoms, 18 k-points, cell with vacuum): 9.6 to 26 min each on 32 vCPUs, summing to 52 min.", "r²SCAN+rVV10 single point with band energies, 2 runs: 10 s (36 atoms, 18 k-points, bands at 1 k-point) and 3.8 min (108 atoms, 6 k-points, bands at 12 k-points, cell with vacuum) on 16 vCPUs (AMD EPYC).", "r²SCAN+rVV10 single point with band energies (36 atoms, 2×2×2 k-mesh, bands at 1 k-point): 16 s on 4 vCPUs (AMD EPYC).", "HSE06 single point with band energies (36 atoms, 2×2×2 k-mesh, bands at 1 k-point): 32 s on 32 vCPUs (AMD EPYC).", "HSE06 single point (72 atoms, 2 k-points, cell with vacuum): 1.8 min on 16 vCPUs (AMD EPYC).", "r²SCAN+rVV10 single point, 2 runs (72 atoms, cell with vacuum): 3.1 min (9 k-points) and 6.8 min (36 k-points) on 16 vCPUs (AMD EPYC).", "Together these used 49 vCPU-hours.", "These runs were for 7 cuts of its faces together."]}}